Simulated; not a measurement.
{"formula": "C7H4CdN4O3", "space_group": "P2_1/c", "property": "orbital make-up of the electronic states", "method": {"name": "r²SCAN+rVV10, with Löwdin's projections of the states", "program": "our DFT code", "known_error": "In our tests on 61 crystals, our DFT code and VASP agreed within 0.05 eV on a centre and 1 point on a share nine times in ten, but another choice of orbitals often changes a share by 10 to 60% of itself, and typically moves a centre by 0.1 eV, or by 0.3 for an early metal's d and 0.7 for a metal's p."}, "notes": ["Our DFT code projects the states on free atoms' orbitals, made orthogonal by Löwdin's method, and our own script averages over energy, so counts and shares are approximate.", "A shell's centre is the mean energy of the middle 80% of its filled states, over all its element's atoms, and its marks are the means around their 10% and 90% points. Its count includes its share of the bonds, so a formally empty shell has one too.", "In our tests against measurement (in arXiv:1505.05245 and arXiv:2007.11150), r²SCAN put the d states of Zn and Cd 1.6 to 3.2 eV too high.", "Energies are from the valence-band top, and states are counted down to −12 eV, or −17 for Cd 4d. A shell may have gaps between its marks, so its centre is a mean and needn't be a level. Weight in a distant band can pull a mark far out, and the centre too.", "The shares of the highest filled and the lowest empty state are means over any states that are degenerate with them. Those within 0.3 eV can differ, since a flatter band nearby can outweigh that state.", "The rest of the states lies in shells that aren't named, such as most elements' outer s, or in no orbital, as between the atoms. Most metals' empty p shells aren't projected on, so their neighbours' counts and shares take in part of that weight.", "The remaining notes are on the crystal's structure and ground state.", "The gap in r²SCAN+rVV10 is typically 20 to 30% too narrow, by our tests."], "caution": "Some of these results are doubtful; see the notes after them.", "structure": {"cell": {"a": 9.51, "b": 10.188, "c": 8.588, "beta": 108.72}, "sites": [["Cd", "4e", 0.219, 0.249, 0.3225], ["C", "4e", -0.0016, 0.0041, 0.7547], ["C", "4e", 0.0866, 0.6491, 0.9325], ["C", "4e", 0.1697, 0.5342, 0.977], ["C", "4e", 0.2243, 0.7435, 0.6535], ["C", "4e", 0.2799, 0.524, 0.1327], ["C", "4e", 0.4255, 0.1531, 0.1801], ["C", "4e", 0.4311, 0.6543, 0.3631], ["O", "4e", 0.303, 0.1467, 0.0655], ["O", "4e", 0.3499, 0.0746, 0.7], ["O", "4e", 0.4365, 0.1632, 0.329], ["N", "4e", 0.0219, 0.1277, 0.7128], ["N", "4e", 0.1146, 0.0571, 0.3553], ["N", "4e", 0.1135, 0.7368, 0.5174], ["N", "4e", 0.3031, 0.6458, 0.2154], ["H", "4e", 0.064, 0.5422, 0.3682], ["H", "4e", 0.2599, 0.6557, 0.7274], ["H", "4e", 0.4276, 0.7465, 0.4265], ["H", "4e", 0.4291, 0.5744, 0.4466]], "relaxed_in": "r²SCAN+rVV10", "starting_structure": "a measured one from the Crystallography Open Database"}, "values": {"filled_shells": {"Cd 4d": {"electrons_per_atom": 9.9, "centre_eV": -6.7, "lower_mark_eV": -7.7, "upper_mark_eV": -4.9}, "C 2p": {"electrons_per_atom": 2.3, "centre_eV": -5.89, "lower_mark_eV": -10.0, "upper_mark_eV": -1.2}, "O 2p": {"electrons_per_atom": 4.8, "centre_eV": -3.43, "lower_mark_eV": -7.5, "upper_mark_eV": -1.0}, "N 2p": {"electrons_per_atom": 3.6, "centre_eV": -4.59, "lower_mark_eV": -10.1, "upper_mark_eV": -1.1}, "H 1s": {"electrons_per_atom": 0.7, "centre_eV": -6.18, "lower_mark_eV": -10.2, "upper_mark_eV": -3.6}}, "shares_within_0.3_eV_of_the_valence_band_top_percent": {"C 2p": 53, "N 2p": 24, "O 2p": 20, "Cd 4d": 1, "the rest": 2}, "shares_within_0.3_eV_of_the_conduction_band_bottom_percent": {"C 2p": 58, "N 2p": 26, "O 2p": 8, "H 1s": 1, "the rest": 8}, "shares_of_the_highest_filled_state_percent": {"C 2p": 55, "N 2p": 26, "O 2p": 16, "Cd 4d": 1, "the rest": 1}, "shares_of_the_lowest_empty_state_percent": {"C 2p": 56, "N 2p": 25, "O 2p": 11, "the rest": 8}}, "ground_state": {"method": "r²SCAN+rVV10", "program": "our DFT code", "energy_above_hull_meV_per_atom": 161, "magnetic_order": "none"}, "notes_on_the_results": {"notes": ["What a shell has below the lowest energy that is counted, as in the 2s bands of N, O and F, is left out, so its count can be short. That limit may run through a band here, so the marks and centres of N 2p and H 1s may depend on it.", "The remaining notes are on the crystal's structure and ground state.", "The crystal's relaxation moved far from the starting structure.", "Its volume ends 7% smaller than in the measured structure from which it began."]}, "run_times": {"this_property": ["Our DFT code, r²SCAN+rVV10 single point with density of states (76 atoms, 3×3×3 k-mesh, 252-point k-mesh for the density of states): 3.1 min on 16 vCPUs (AMD EPYC)."]}}